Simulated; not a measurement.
{"formula": "Na2Co(HPO3)2", "space_group": "P2_12_12_1", "property": "phonon spectrum", "method": {"name": "harmonic phonons by finite displacements in r²SCAN+U", "program": "The DFT code for the forces and phonopy 4.13 for the interpolation, with our own scripts for the force constants and sums", "known_error": "In our tests of r²SCAN on magnetic insulators, mostly with a U, the highest optical frequency at Γ, without any longitudinal shift, was typically 1% from the measured one and at worst 35% (17 crystals), and the entropy, which lacks the spins' part, up to 22% too low (4)."}, "notes": ["The force constants are from frozen waves at 8 distinct wavevectors, on a superlattice that is at least 10 Å across.", "The LO–TO splitting is from Born charges and ε∞ found by perturbation theory with PBEsol+U, on the crystal as relaxed in PBEsol+U, with a U of 3.32 eV on Co, so the longitudinal modes and the highest frequency are less sure than the rest.", "The optical frequencies at Γ are without the shift of the longitudinal modes.", "The sums over the modes are given whether or not the crystal survives to each temperature, and leave out anharmonicity, thermal expansion and the spins' part.", "An instability between the calculated wavevectors could be missed, as could a weak one to a uniform strain.", "The Debye temperature is that of a Debye spectrum with the same mean frequency, and can lie far from the usual one, which rests on the sound waves.", "The dispersion's lines are in the reciprocal axes of the conventional cell, and run from Γ up to the wave that doubles the primitive cell. A point with * is interpolated, which is least sure for the lowest branches, and can make a real mode imaginary. At ζ = 0 the longitudinal modes have their shift for that direction. Only the lowest and the highest modes are listed, and … stands for the rest.", "Wavevectors q are in the reciprocal axes of the conventional cell.", "The remaining notes are on the crystal's structure and ground state.", "In our tests on oxides, the gap in r²SCAN with a U missed measured ones by 0.5 eV on average, and was about as often too wide as too narrow.", "r²SCAN+U can choose the wrong magnetic order, or give one to a crystal that really has none.", "With a U, an order of the d orbitals can distort a crystal far more than it really does."], "caution": "Some of these results are doubtful; see the notes after them.", "values": {"has_imaginary_modes": false, "highest_frequency_cm-1": 2512, "optical_frequencies_at_gamma_cm-1": [36, 38, 56, 59, 59, 62, 73, 77, 82, 93, 98, 101, 104, 106, 107, 112, 114, 116, 121, 125, 138, 141, 142, 143, 145, 152, 154, 154, 159, 162, 162, 166, 170, 171, 174, 176, 176, 181, 181, 187, 189, 189, 192, 193, 203, 205, 206, 209, 210, 211, 215, 217, 218, 221, 221, 232, 233, 234, 240, 241, 248, 249, 249, 250, 254, 259, 260, 261, 263, 264, 265, 266, 268, 274, 287, 299, 305, 306, 314, 334, 351, 450, 450, 452, 459, 459, 461, 463, 467, 468, 469, 470, 475, 490, 494, 495, 498, 572, 576, 578, 606, 617, 618, 623, 623, 986, 988, 990, 993, 994, 1000, 1002, 1004, 1020, 1020, 1021, 1022, 1022, 1022, 1023, 1023, 1027, 1027, 1028, 1028, 1058, 1059, 1060, 1063, 1064, 1064, 1064, 1065, 1066, 1070, 1077, 1078, 1079, 1084, 1094, 1096, 1100, 1140, 1160, 1168, 2414, 2418, 2422, 2424, 2507, 2507, 2511, 2511], "highest_longitudinal_frequency_at_gamma_cm-1": 2512, "frequencies_at_zone_boundary_cm-1": {"q = (0, 0, 1/2)": [32, 32, 40, 40, 43, 43, 57, 57, 68, 68, 74, 74, 96, 96, 98, 98, 103, 103, 110, 110, 117, 117, 134, 134, 142, 142, 145, 145, 150, 150, 159, 159, 163, 163, 173, 173, 177, 177, 179, 179, 184, 184, 186, 186, 188, 188, 195, 195, 202, 202, 207, 207, 212, 212, 218, 218, 229, 229, 234, 234, 237, 237, 239, 239, 248, 248, 256, 256, 260, 260, 261, 261, 268, 268, 273, 273, 286, 286, 306, 306, 309, 309, 347, 347, 450, 450, 454, 454, 461, 461, 467, 467, 468, 468, 471, 471, 493, 493, 496, 496, 577, 577, 606, 606, 618, 618, 624, 624, 988, 988, 994, 994, 999, 999, 1003, 1003, 1020, 1020, 1021, 1021, 1022, 1022, 1023, 1023, 1027, 1027, 1028, 1028, 1058, 1058, 1062, 1062, 1064, 1064, 1064, 1064, 1068, 1068, 1078, 1078, 1082, 1082, 1094, 1094, 1130, 1130, 1174, 1174, 2420, 2420, 2424, 2424, 2507, 2507, 2511, 2511], "q = (0, 1/2, 0)": [42, 42, 53, 53, 57, 57, 69, 69, 78, 78, 83, 83, 92, 92, 102, 102, 108, 108, 113, 113, 115, 115, 124, 124, 130, 130, 148, 148, 156, 156, 157, 157, 159, 159, 168, 168, 172, 172, 176, 176, 185, 185, 187, 187, 192, 192, 194, 194, 202, 202, 205, 205, 218, 218, 219, 219, 226, 226, 229, 229, 234, 234, 242, 242, 248, 248, 257, 257, 261, 261, 263, 263, 265, 265, 278, 278, 283, 283, 309, 309, 319, 319, 340, 340, 450, 450, 457, 457, 461, 461, 465, 465, 471, 471, 472, 472, 491, 491, 496, 496, 575, 575, 588, 588, 619, 619, 631, 631, 990, 990, 992, 992, 994, 994, 1002, 1002, 1020, 1020, 1022, 1022, 1022, 1022, 1023, 1023, 1027, 1027, 1027, 1027, 1058, 1058, 1063, 1063, 1064, 1064, 1064, 1064, 1078, 1078, 1082, 1082, 1089, 1089, 1094, 1094, 1130, 1130, 1176, 1176, 2416, 2416, 2422, 2422, 2507, 2507, 2512, 2512], "q = (0, 1/2, 1/2)": [43, 43, 46, 46, 56, 56, 73, 73, 82, 82, 85, 85, 94, 94, 98, 98, 104, 104, 114, 114, 121, 121, 125, 125, 130, 130, 145, 145, 153, 153, 162, 162, 165, 165, 165, 165, 173, 173, 174, 174, 181, 181, 186, 186, 192, 192, 197, 197, 201, 201, 206, 206, 216, 216, 219, 219, 225, 225, 231, 231, 235, 235, 242, 242, 244, 244, 254, 254, 257, 257, 264, 264, 270, 270, 270, 270, 296, 296, 305, 305, 320, 320, 340, 340, 451, 451, 454, 454, 463, 463, 464, 464, 471, 471, 471, 471, 492, 492, 495, 495, 583, 583, 584, 584, 619, 619, 630, 630, 990, 990, 992, 992, 996, 996, 1001, 1001, 1020, 1020, 1021, 1021, 1022, 1022, 1023, 1023, 1027, 1027, 1027, 1027, 1058, 1058, 1062, 1062, 1064, 1064, 1064, 1064, 1080, 1080, 1080, 1080, 1089, 1089, 1093, 1093, 1130, 1130, 1173, 1173, 2418, 2418, 2422, 2422, 2507, 2507, 2512, 2512], "q = (1/2, 1/2, 0)": [52, 52, 60, 60, 93, 93, 96, 96, 102, 102, 104, 104, 112, 112, 114, 114, 130, 130, 135, 135, 138, 138, 140, 140, 149, 149, 149, 149, 159, 159, 162, 162, 167, 167, 168, 168, 177, 177, 184, 184, 186, 186, 191, 191, 193, 193, 195, 195, 198, 198, 212, 212, 215, 215, 221, 221, 225, 225, 232, 232, 242, 242, 247, 247, 247, 247, 254, 254, 268, 268, 271, 271, 283, 283, 289, 289, 298, 298, 302, 302, 316, 316, 319, 319, 454, 454, 458, 458, 464, 464, 464, 464, 470, 470, 475, 475, 489, 489, 490, 490, 575, 575, 581, 581, 612, 612, 614, 614, 984, 984, 984, 984, 991, 991, 991, 991, 1020, 1020, 1020, 1020, 1024, 1024, 1024, 1024, 1030, 1030, 1031, 1031, 1061, 1061, 1063, 1063, 1067, 1067, 1068, 1068, 1086, 1086, 1089, 1089, 1093, 1093, 1103, 1103, 1160, 1160, 1184, 1184, 2417, 2417, 2417, 2417, 2507, 2507, 2507, 2507], "q = (1/2, 1/2, 1/2)": [57, 57, 57, 57, 95, 95, 95, 95, 102, 102, 102, 102, 114, 114, 114, 114, 130, 130, 130, 130, 142, 142, 142, 142, 148, 148, 148, 148, 160, 160, 160, 160, 166, 166, 166, 166, 181, 181, 181, 181, 189, 189, 189, 189, 194, 194, 194, 194, 203, 203, 203, 203, 218, 218, 218, 218, 229, 229, 229, 229, 246, 246, 246, 246, 252, 252, 252, 252, 270, 270, 270, 270, 286, 286, 286, 286, 299, 299, 299, 299, 318, 318, 318, 318, 456, 456, 456, 456, 464, 464, 464, 464, 472, 472, 472, 472, 490, 490, 490, 490, 578, 578, 578, 578, 613, 613, 613, 613, 984, 984, 984, 984, 991, 991, 991, 991, 1020, 1020, 1020, 1020, 1024, 1024, 1024, 1024, 1030, 1030, 1030, 1030, 1062, 1062, 1062, 1062, 1067, 1067, 1067, 1067, 1088, 1088, 1088, 1088, 1096, 1096, 1096, 1096, 1173, 1173, 1173, 1173, 2417, 2417, 2417, 2417, 2507, 2507, 2507, 2507], "q = (1/2, 0, 1/2)": [69, 69, 79, 79, 88, 88, 99, 99, 108, 108, 109, 109, 118, 118, 120, 120, 126, 126, 130, 130, 137, 137, 138, 138, 143, 143, 148, 148, 159, 159, 159, 159, 167, 167, 170, 170, 177, 177, 179, 179, 187, 187, 191, 191, 196, 196, 197, 197, 201, 201, 206, 206, 211, 211, 214, 214, 228, 228, 236, 236, 246, 246, 246, 246, 251, 251, 262, 262, 268, 268, 271, 271, 284, 284, 285, 285, 293, 293, 295, 295, 316, 316, 317, 317, 458, 458, 459, 459, 463, 463, 466, 466, 469, 469, 471, 471, 489, 489, 490, 490, 578, 578, 578, 578, 613, 613, 613, 613, 984, 984, 984, 984, 990, 990, 991, 991, 1019, 1019, 1021, 1021, 1024, 1024, 1024, 1024, 1029, 1029, 1031, 1031, 1061, 1061, 1062, 1062, 1067, 1067, 1068, 1068, 1088, 1088, 1093, 1093, 1097, 1097, 1100, 1100, 1169, 1169, 1174, 1174, 2417, 2417, 2418, 2418, 2507, 2507, 2507, 2507], "q = (1/2, 0, 0)": [70, 70, 81, 81, 89, 89, 95, 95, 98, 98, 111, 111, 118, 118, 121, 121, 128, 128, 134, 134, 137, 137, 139, 139, 144, 144, 150, 150, 160, 160, 162, 162, 168, 168, 169, 169, 173, 173, 178, 178, 182, 182, 190, 190, 192, 192, 198, 198, 202, 202, 208, 208, 215, 215, 219, 219, 230, 230, 235, 235, 238, 238, 244, 244, 254, 254, 263, 263, 268, 268, 273, 273, 284, 284, 285, 285, 293, 293, 295, 295, 315, 315, 318, 318, 457, 457, 459, 459, 462, 462, 466, 466, 469, 469, 472, 472, 488, 488, 490, 490, 574, 574, 582, 582, 611, 611, 615, 615, 984, 984, 984, 984, 990, 990, 991, 991, 1019, 1019, 1021, 1021, 1024, 1024, 1024, 1024, 1029, 1029, 1031, 1031, 1059, 1059, 1063, 1063, 1067, 1067, 1070, 1070, 1088, 1088, 1090, 1090, 1096, 1096, 1103, 1103, 1160, 1160, 1182, 1182, 2417, 2417, 2418, 2418, 2507, 2507, 2507, 2507]}, "dispersion_cm-1": {"(ζ, 0, 0)": {"ζ = 0": [0, 0, 0, 36, 39, 56, 59, 59, 62, 73, 77, 82, 93, 98, 101, 106, 107, "…", 2422, 2424, 2507, 2507, 2511, 2511], "ζ = 1/4*": [43, 51, 57, 62, 75, 88, 91, 94, 95, 99, 103, 103, 108, 110, 113, "…", 2422, 2507, 2507, 2509, 2509], "ζ = 1/2": [70, 70, 81, 81, 89, 89, 95, 95, 98, 98, 111, 111, 118, 118, 121, 121, 128, 128, 134, 134, 137, 137, 139, 139, 144, 144, 150, 150, 160, 160, "…", 1182, 1182, 2417, 2417, 2418, 2418, 2507, 2507, 2507, 2507]}, "(0, ζ, 0)": {"ζ = 0": [0, 0, 0, 36, 38, 56, 59, 59, 62, 73, 80, 82, 93, 98, 104, 104, 106, "…", 2424, 2507, 2507, 2511, 2512], "ζ = 1/4*": [26, 29, 44, 50, 53, 54, 60, 70, 71, 72, 80, 82, 92, 94, 94, "…", 2423, 2507, 2507, 2511, 2512], "ζ = 1/2": [42, 42, 53, 53, 57, 57, 69, 69, 78, 78, 83, 83, 92, 92, 102, 102, 108, 108, 113, 113, 115, 115, 124, 124, 130, 130, 148, 148, 156, 156, "…", 1176, 1176, 2416, 2416, 2422, 2422, 2507, 2507, 2512, 2512]}, "(0, 0, ζ)": {"ζ = 0": [0, 0, 0, 36, 38, 56, 59, 60, 62, 73, 77, 82, 93, 98, 101, 104, 106, "…", 2424, 2507, 2507, 2511, 2511], "ζ = 1/4*": [18, 22, 35, 36, 38, 52, 56, 58, 59, 71, 76, 90, 95, 95, 96, "…", 2424, 2507, 2507, 2511, 2511], "ζ = 1/2": [32, 32, 40, 40, 43, 43, 57, 57, 68, 68, 74, 74, 96, 96, 98, 98, 103, 103, 110, 110, 117, 117, 134, 134, 142, 142, 145, 145, 150, 150, "…", 1174, 1174, 2420, 2420, 2424, 2424, 2507, 2507, 2511, 2511]}}, "density_of_states": {"bin_width_cm-1": 200, "percent_of_modes": [31, 23, 13, 3, 5, 21, 0, 0, 0, 0, 0, 0, 5]}, "mean_frequency_cm-1": 576, "mean_frequency_by_element_cm-1": {"Na": 174, "Co": 201, "H": 1451, "P": 588, "O": 476}, "debye_temperature_of_the_mean_frequency_K": 1104, "widest_gap_cm-1": 1230, "branch_groups": [{"branches": 84, "range_cm-1": [0, 352], "kinetic_energy_percent": {"O": 44, "Na": 28, "Co": 14, "P": 12}}, {"branches": 12, "range_cm-1": [450, 475], "kinetic_energy_percent": {"O": 80, "P": 16}}, {"branches": 4, "range_cm-1": [487, 498], "kinetic_energy_percent": {"O": 81, "P": 15}}, {"branches": 8, "range_cm-1": [572, 636], "kinetic_energy_percent": {"O": 61, "P": 37}}, {"branches": 8, "range_cm-1": [982, 1004], "kinetic_energy_percent": {"O": 81, "P": 11}}, {"branches": 12, "range_cm-1": [1018, 1031], "kinetic_energy_percent": {"H": 85, "O": 11}}, {"branches": 16, "range_cm-1": [1058, 1105], "kinetic_energy_percent": {"O": 45, "P": 32, "H": 24}}, {"branches": 4, "range_cm-1": [1117, 1184], "kinetic_energy_percent": {"O": 56, "P": 42}}, {"branches": 4, "range_cm-1": [2414, 2424], "kinetic_energy_percent": {"H": 97}}, {"branches": 4, "range_cm-1": [2507, 2512], "kinetic_energy_percent": {"H": 97}}], "zero_point_energy_meV_per_atom": 107.1, "vibrational_free_energy_meV_per_atom": {"50 K": 107, "100 K": 105, "200 K": 96, "298 K": 81, "600 K": 3, "1000 K": -150}, "vibrational_entropy_J_per_K_mol_atoms": {"50 K": 1.3, "100 K": 5.0, "200 K": 12.3, "298 K": 18.1, "600 K": 30.9, "1000 K": 42.0}, "isochoric_heat_capacity_J_per_K_mol_atoms": {"50 K": 3.0, "100 K": 7.9, "200 K": 13.0, "298 K": 15.9, "600 K": 20.5, "1000 K": 22.8}, "isochoric_specific_heat_at_298_K_J_per_g_K": 0.779, "mean_on_site_force_constant_N_per_m": {"Na": 48, "Co": 170, "H": 156, "P": 983, "O": 331}, "rms_displacement_along_one_axis_at_298_K_Å": {"Na": 0.138, "Co": 0.087, "H": 0.161, "P": 0.085, "O": 0.121}, "rms_displacement_along_one_axis_at_0_K_Å": {"Na": 0.071, "Co": 0.043, "H": 0.129, "P": 0.045, "O": 0.065}, "rms_displacement_by_axis_at_298_K_Å": {"Na": {"a": 0.147, "b": 0.145, "c": 0.12}, "Co": {"a": 0.085, "b": 0.088, "c": 0.088}, "H": {"a": 0.18, "b": 0.161, "c": 0.139}, "P": {"a": 0.082, "b": 0.087, "c": 0.085}, "O": {"a": 0.125, "b": 0.124, "c": 0.115}}}, "structure": {"cell": {"a": 5.398, "b": 9.114, "c": 12.054}, "sites": [["Na", "4a", 0.2294, 0.0252, 0.4043], ["Na", "4a", 0.2472, 0.4236, 0.2815], ["Co", "4a", 0.2452, 0.1152, 0.1616], ["H", "4a", 0.2408, 0.753, 0.4213], ["H", "4a", 0.2491, 0.7626, 0.0676], ["P", "4a", 0.2348, 0.2501, 0.6838], ["P", "4a", 0.2454, 0.6237, 0.4839], ["O", "4a", 0.0088, 0.5392, 0.4559], ["O", "4a", 0.0178, 0.8203, 0.7943], ["O", "4a", 0.0271, 0.4624, 0.9451], ["O", "4a", 0.0477, 0.6529, 0.2183], ["O", "4a", 0.2403, 0.3305, 0.1055], ["O", "4a", 0.2467, 0.9044, 0.2323]], "relaxed_in": "r²SCAN+U (U = 2.3 eV on Co)", "starting_structure": "a measured one from the Crystallography Open Database"}, "ground_state": {"method": "r²SCAN+U", "program": "dft", "energy_above_hull_meV_per_atom": 12, "magnetic_order": "antiferromagnetic"}, "notes_on_the_results": {"notes": ["The zone's boundary is listed only where a wave doubles the cell. The softest mode there has 58% of its kinetic energy on O, 16% on Na, 13% on P and 13% on Co. O moves furthest.", "The forces are those of its calculated antiferromagnetic order at 0 K.", "Its d or f orbitals are ordered, and how its modes split depends on which of their states the search found.", "The remaining notes are on the crystal's structure and ground state.", "The crystal's relaxation began in space group Pnma with 52 atoms in the primitive cell, and didn't keep that symmetry.", "The lowest calculated mixture of competing phases rests on the fitted energy of Co, with which that metal's compounds are usually off by 0.1 eV for each of its atoms, and seldom by over 0.3. Alloys and other metal-rich compounds of Co are left out in r²SCAN+U, and one of them might lower the mixture."]}, "run_times": {"this_property": ["r²SCAN+U single point, 353 runs (spin-polarised): from 71 s (52 atoms, 32 k-points) to 8.9 min (104 atoms, 16 k-points) on 16 vCPUs, summing to 21 h.", "PBEsol+U single point, 3 runs (52 atoms, spin-polarised): from 45 s (24 k-points) to 88 s (60 k-points) on 16 vCPUs (Intel Xeon), summing to 3.0 min.", "PBEsol+U search for the lowest filling of the orbitals (52 atoms, 4 k-points, spin-polarised, light settings): 21 min on 4 vCPUs (Intel Xeon).", "PBEsol+U relaxation (52 atoms, 24 k-points, spin-polarised, 6 steps): 1.9 min on 16 vCPUs (Intel Xeon).", "PBEsol+U single point with band energies, 2 runs (52 atoms, 60 k-points, spin-polarised): 2.5 min (bands at 54 k-points) and 3.2 min (bands at 47 k-points) on 16 vCPUs (Intel Xeon).", "PBEsol+U DFPT permittivity and Born charges with their ground state (52 atoms, 24 k-points, spin-polarised): 35 min on 16 vCPUs (Intel Xeon).", "phonopy, phonon spectrum and thermal properties from given force constants (52 atoms): 9 s on 4 vCPUs (AMD EPYC).", "phonopy, phonon density of states from given force constants (52 atoms): 3 s on 4 vCPUs (AMD EPYC).", "phonopy, phonon dispersion from given force constants (52 atoms): 2 s on 4 vCPUs (AMD EPYC).", "Together these used 355 vCPU-hours."]}}